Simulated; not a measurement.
{"formula": "Hg3Se2Cl2", "space_group": "I2_13", "property": "dielectric response", "method": {"name": "r²SCAN perturbation theory for the field, and r²SCAN+rVV10 finite displacements for the vibrations, at 0 K", "program": "dft", "known_error": "In our tests against measurements, in r²SCAN, electronic permittivities of main-group and closed-shell compounds were typically 4% too high (65 crystals), and static ones under 20 were 4% off (85, mostly measured at room temperature)."}, "notes": ["The indices and the reflectance, at normal incidence, hold well below the gap and above the vibrations, and the polarisability is by Clausius and Mossotti's relation.", "Tensors have x along a and y in the plane of a and b, and a Born tensor is that of the atom at its site's listed position, with a row for each direction of the field.", "The listed frequencies are harmonic, at Γ and transverse, with each degenerate set given once. Stability away from Γ wasn't calculated.", "The static permittivity is for a cell that keeps its shape, so it leaves out any part from a piezoelectric strain.", "The values leave out spin–orbit coupling.", "The remaining notes are on the crystal's structure and ground state.", "The gap in r²SCAN+rVV10 is typically 20 to 30% too narrow, by our tests."], "values": {"static_permittivity": 14.2, "electronic_permittivity": 5.53, "ionic_permittivity": 8.63, "refractive_index": 2.35, "principal_refractive_indices": [2.351, 2.351, 2.351], "birefringence": 0.0, "reflectance_below_the_gap": 0.163, "electronic_polarisability_Å3_per_formula_unit": 26.7, "static_permittivity_tensor": [[14.2, 0, 0], [0, 14.2, 0], [0, 0, 14.2]], "electronic_permittivity_tensor": [[5.53, 0, 0], [0, 5.53, 0], [0, 0, 5.53]], "born_charges_e": [{"site": "Hg", "mean": 2.04, "tensor": [[1.75, 0, 0], [0, 2.32, -0.11], [0, -0.61, 2.05]]}, {"site": "Se", "mean": -1.15, "tensor": [[-1.15, 0.22, 0.31], [0.31, -1.15, 0.22], [0.22, 0.31, -1.15]]}, {"site": "Cl", "mean": -1.9, "tensor": [[-1.9, 0.17, 0.43], [0.43, -1.9, 0.17], [0.17, 0.43, -1.9]]}], "infrared_active_frequencies_cm-1": [25, 35, 58, 78, 94, 110, 132, 182, 209, 221], "permittivity_that_each_adds": [0.71, 0.29, 2.0, 0.19, 0.84, 3.15, 1.27, 0.01, 0.11, 0.06], "other_optical_frequencies_cm-1": [41, 51, 83, 104, 181, 183], "highest_polar_longitudinal_frequency_cm-1": 223}, "structure": {"cell": {"a": 9.058}, "sites": [["Hg", "12b", 0.3084, 0, 0.25], ["Se", "8a", 0.2768, 0.2768, 0.2768], ["Cl", "8a", 0.0189, 0.0189, 0.0189]], "relaxed_in": "r²SCAN+rVV10", "starting_structure": "a measured one from the Crystallography Open Database"}, "ground_state": {"method": "r²SCAN+rVV10", "program": "dft", "energy_above_hull_meV_per_atom": 0, "magnetic_order": "none"}, "notes_on_the_results": {"notes": ["Of the 8.63 that the ions add to the mean permittivity, 3.15 comes from the vibration at 110 cm⁻¹ (kinetic energy 75% Cl, 14% Se and 11% Hg), 2.00 from that at 58 cm⁻¹ (78% Hg and 20% Se) and 1.27 from that at 132 cm⁻¹ (94% Cl). The lowest vibration that adds 0.1 or more is at 25 cm⁻¹ (97% Hg), and adds 0.71. The polar vibrations' mean frequency, weighted by what each adds and taken over inverse squares, is 59 cm⁻¹.", "The lowest optical vibration's kinetic energy is 97% Hg, and the highest one's 59% Se and 39% Hg."]}, "run_times": {"this_property": ["r²SCAN+rVV10 finite-difference Γ-point phonons with their ground state (14 atoms, 4×4×4 k-mesh): 98 s on 16 vCPUs (Intel Xeon).", "r²SCAN DFPT permittivity and Born charges with their ground state (14 atoms, 4×4×4 k-mesh, further k-points of its own for the field's response): 21 s on 16 vCPUs (AMD EPYC).", "Together these used 32 vCPU-minutes."]}}